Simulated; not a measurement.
{"formula": "Mg3Ag2Ga4", "space_group": "C2/m", "property": "orbital make-up of the electronic states", "method": {"name": "r²SCAN, with Löwdin's projections of the states", "program": "our DFT code", "known_error": "In our tests on 61 crystals, our DFT code and VASP agreed within 0.05 eV on a centre and 1 point on a share nine times in ten, but another choice of orbitals often changes a share by 10 to 60% of itself, and typically moves a centre by 0.1 eV, or by 0.3 for an early metal's d and 0.7 for a metal's p."}, "notes": ["Our DFT code projects the states on free atoms' orbitals, made orthogonal by Löwdin's method, and our own script averages over energy, so counts and shares are approximate.", "A shell's centre is the mean energy of the middle 80% of its filled states, over all its element's atoms, and its marks are the means around their 10% and 90% points. Its count includes its share of the bonds, so a formally empty shell has one too.", "Energies are from the Fermi level, and states are counted down to −12 eV, or −17 for Ga 4s and Ga 4p. A shell may have gaps between its marks, so its centre is a mean and needn't be a level. Weight in a distant band can pull a mark far out, and the centre too.", "Densities of states are of both spins, and are converged to about 5%, except beside narrow peaks and in dips. Those at the Fermi level are averaged over about 0.1 eV, so beside a steep edge they take in its tail.", "The rest of the states lies in shells that aren't named, such as most elements' outer s, or in no orbital, as between the atoms. Most metals' empty p shells aren't projected on, so their neighbours' counts and shares take in part of that weight."], "structure": {"cell": {"a": 9.755, "b": 4.297, "c": 8.75, "beta": 115.03}, "sites": [["Mg", "2a", 0, 0, 0], ["Mg", "4i", 0.3174, 0, 0.3758], ["Ag", "4i", 0.411, 0, 0.7419], ["Ga", "4i", 0.0087, 0, 0.3598], ["Ga", "4i", 0.2509, 0, 0.9151]], "relaxed_in": "r²SCAN", "starting_structure": "a calculated one from the Alexandria database"}, "values": {"filled_shells": {"Ag 4d": {"electrons_per_atom": 9.8, "centre_eV": -5.6, "lower_mark_eV": -6.3, "upper_mark_eV": -4.6}, "Ga 4s": {"electrons_per_atom": 1.3, "centre_eV": -6.68, "lower_mark_eV": -9.5, "upper_mark_eV": -2.1}, "Ga 4p": {"electrons_per_atom": 2.8, "centre_eV": -3.21, "lower_mark_eV": -7.3, "upper_mark_eV": -0.6}}, "states_at_the_fermi_level_per_eV_per_atom": 0.27, "mean_states_per_eV_per_atom_in_ranges_from_the_fermi_level": {"−1.5 to 0 eV": 0.32, "−0.3 to 0 eV": 0.31, "0 to 0.3 eV": 0.24, "0 to 1.5 eV": 0.27}, "shares_at_the_fermi_level_percent": {"Ga 4p": 69, "Ga 4s": 6, "Ag 4d": 4, "the rest": 21}, "states_at_the_fermi_level_per_eV_per_atom_of_its_element": {"Ag 4d": 0.052, "Ga 4s": 0.04, "Ga 4p": 0.42}}, "ground_state": {"method": "r²SCAN", "program": "our DFT code", "energy_above_hull_meV_per_atom": 26, "magnetic_order": "none"}, "notes_on_the_results": {"notes": ["Within 1.5 eV of the Fermi level the density of states, per eV and atom and averaged over about 0.1 eV, is highest (0.35) at the upper end of that range. Within 1.5 eV of the Fermi level it is lowest (0.23) at +0.30 eV."]}, "run_times": {"this_property": ["Our DFT code, r²SCAN single point with density of states (9 atoms, 10×10×10 k-mesh, 18×18×18 k-mesh for the density of states): 94 s on 16 vCPUs (AMD EPYC)."]}}